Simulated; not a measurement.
{"formula": "LiInI4", "space_group": "P2_1/c", "property": "orbital make-up of the electronic states", "method": {"name": "r²SCAN+rVV10, with Löwdin's projections of the states", "program": "our DFT code", "known_error": "In our tests on 61 crystals, our DFT code and VASP agreed within 0.05 eV on a centre and 1 point on a share nine times in ten, but another choice of orbitals often changes a share by 10 to 60% of itself, and typically moves a centre by 0.1 eV, or by 0.3 for an early metal's d and 0.7 for a metal's p."}, "notes": ["Our DFT code projects the states on free atoms' orbitals, made orthogonal by Löwdin's method, and our own script averages over energy, so counts and shares are approximate.", "A shell's centre is the mean energy of the middle 80% of its filled states, over all its element's atoms, and its marks are the means around their 10% and 90% points. Its count includes its share of the bonds, so a formally empty shell has one too.", "Energies are from the valence-band top, and states are counted down to −17 eV. A shell may have gaps between its marks, so its centre is a mean and needn't be a level. Weight in a distant band can pull a mark far out, and the centre too.", "The shares of the highest filled and the lowest empty state are means over any states that are degenerate with them. Those within 0.3 eV can differ, since a flatter band nearby can outweigh that state.", "The rest of the states lies in shells that aren't named, such as most elements' outer s, or in no orbital, as between the atoms. Most metals' empty p shells aren't projected on, so their neighbours' counts and shares take in part of that weight.", "These states are calculated without spin–orbit coupling, which would split I 5p and In 5p.", "The remaining notes are on the crystal's structure and ground state.", "The gap of a halide in r²SCAN+rVV10 is typically 25 to 35% too narrow, by our tests.", "With spin–orbit coupling a gap in r²SCAN+rVV10 is usually too narrow, so it needn't be nearer the real one than the gap without."], "caution": "The crystal's structure or ground state is in some doubt; see the notes after the results.", "structure": {"cell": {"a": 8.254, "b": 7.372, "c": 14.922, "beta": 92.67}, "sites": [["Li", "4e", 0.141, 0.0133, 0.3759], ["In", "4e", 0.3055, 0.1728, 0.6003], ["I", "4e", 0.0557, 0.1708, 0.1898], ["I", "4e", 0.1797, 0.6675, 0.0612], ["I", "4e", 0.3191, 0.169, 0.9359], ["I", "4e", 0.4134, 0.68, 0.7985]], "relaxed_in": "r²SCAN+rVV10", "starting_structure": "a measured one from the Crystallography Open Database"}, "values": {"filled_shells": {"In 5s": {"electrons_per_atom": 1.0, "centre_eV": -5.71, "lower_mark_eV": -12.1, "upper_mark_eV": -4.5}, "In 5p": {"electrons_per_atom": 1.6, "centre_eV": null, "lower_mark_eV": null, "upper_mark_eV": -1.5}, "I 5p": {"electrons_per_atom": 5.3, "centre_eV": -1.4, "lower_mark_eV": -3.1, "upper_mark_eV": -0.4}}, "shares_within_0.3_eV_of_the_valence_band_top_percent": {"I 5p": 99, "the rest": 1}, "shares_within_0.3_eV_of_the_conduction_band_bottom_percent": {"I 5p": 48, "In 5s": 43, "In 5p": 1, "the rest": 8}, "shares_of_the_highest_filled_state_percent": {"I 5p": 99, "the rest": 1}, "shares_of_the_lowest_empty_state_percent": {"I 5p": 42, "In 5s": 39, "In 5p": 1, "the rest": 17}}, "ground_state": {"method": "r²SCAN+rVV10", "program": "our DFT code", "energy_above_hull_meV_per_atom": 0, "magnetic_order": "none"}, "notes_on_the_results": {"notes": ["Part of In 5p lies far down, among the s bands, which pull its lower mark down to −11.6 eV, and can pull its centre too, which comes out at −4.76 eV, so neither is given as a value.", "The remaining notes are on the crystal's structure and ground state.", "Its volume ends 6% smaller than in the measured structure from which it began, which is beyond the usual error.", "The ground state's band edges weren't searched for again with spin–orbit coupling, so its gap with that may be too wide."]}, "run_times": {"this_property": ["Our DFT code, r²SCAN+rVV10 single point with density of states (24 atoms, 36 k-points, 224-point k-mesh for the density of states): 2.1 min on 16 vCPUs (AMD EPYC)."]}}